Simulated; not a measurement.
{"formula": "LiZnPO4", "space_group": "Pna2_1", "property": "relaxed structure and formation energy", "method": {"name": "r²SCAN", "program": "dft", "known_error": "On oxides and halides in our tests, it missed measured formation enthalpies by 0.07 eV per atom and volumes by 1% on average. Its competing phases and elements may have used any of our builds. Put on one zero, their energies agreed within 0.13 meV per atom in nine of ten, but about one magnetic run in fifty ended in another state."}, "notes": ["A learned potential took the relaxation's first steps, and DFT finished it. No distortion of lower symmetry was looked for, except any that an order of spins or orbitals brings, so the crystal may be unstable against one.", "The hull is built from a list of measured and predicted phases of these elements, in the same method. Most of those were relaxed by a learned potential and then loosely by DFT, which in a few left the potential's cell as it was.", "A label such as O1 counts that element's sites, in the structure's order.", "The formation energy is relative to bcc Li, hcp Zn, black P (measured enthalpies usually start from red P or else from white P, which lies higher) and O₂ molecules.", "The gap in r²SCAN is typically 20 to 30% too narrow, by our tests."], "structure": {"cell": {"a": 10.007, "b": 4.96, "c": 6.652}, "sites": [["Li", "4a", 0.1546, 0.1848, 0], ["Zn", "4a", 0.1551, 0.1851, 0.5004], ["P", "4a", 0.0935, 0.6833, 0.7502], ["O", "4a", 0.0559, 0.2433, 0.2519], ["O", "4a", 0.1143, 0.3749, 0.7492], ["O", "4a", 0.1594, 0.7988, 0.5588], ["O", "4a", 0.1603, 0.8003, 0.94]], "relaxed_in": "r²SCAN", "before_relaxation": {"source": "a calculated one from the Materials Project", "space_group": "Pna2_1", "cell": {"a": 10.172, "b": 5.036, "c": 6.774}, "sites": [["Li", "4a", 0.1535, 0.1862, 0], ["Zn", "4a", 0.1546, 0.1861, 0.4993], ["P", "4a", 0.0945, 0.6843, 0.7493], ["O", "4a", 0.0539, 0.243, 0.2525], ["O", "4a", 0.1154, 0.3779, 0.7473], ["O", "4a", 0.1589, 0.8001, 0.5593], ["O", "4a", 0.1612, 0.7998, 0.9373]]}}, "values": {"formation_energy_eV_per_atom": -2.332, "energy_above_hull_meV_per_atom": 0, "cohesive_energy_eV_per_atom": 4.87, "band_gap_eV": 4.93, "gap_is_direct": false, "least_direct_gap_eV": 4.94, "density_g_per_cm3": 3.37, "volume_Å3_per_atom": 11.79, "magnetic_order": "none", "dimensions_of_bonding": 3, "is_polar": true, "nearest_neighbours_Å": {"P–O": 1.54, "Li–O": 1.95, "Zn–O": 1.95}, "neighbours": {"Li": "4 O at 1.95 to 1.98 Å [LiO₄ tetrahedron, angles 103 to 123°]", "Zn": "4 O (2 at 1.95, 1 at 1.96 and 1 at 1.97 Å) [ZnO₄ tetrahedron, angles 103 to 123°]", "P": "4 O at 1.54 Å", "O1, O2, O3 and O4": "1 P at 1.54 Å, 1 Zn at 1.95 to 1.97 Å and 1 Li at 1.95 to 1.98 Å"}, "shortest_distances_of_other_pairs_Å": {"Li–Zn": 3.13}, "lowest_mixture_of_other_formulas": [{"formula": "Li4Zn(PO4)2", "space_group": "P2_1/c", "share_of_atoms": 0.536, "formation_energy_eV_per_atom": -2.467, "structure_is_from": "the Materials Project"}, {"formula": "Zn3(PO4)2", "space_group": "C2/c", "share_of_atoms": 0.464, "formation_energy_eV_per_atom": -2.133, "structure_is_from": "the Materials Project"}], "energy_above_that_mixture_meV_per_atom": -20}, "measured": ["Measured on LiZnPO4 (Cc): volume 11.97 Å³/atom (diffraction).", "Measured on LiZnPO4 (Cc): volume 12.02 Å³/atom (diffraction)."], "notes_on_the_results": {"notes": ["Through its 4 O, Li shares corners with 4 Zn and 4 P. Through its 4 O, Zn shares corners with 4 Li and 4 P. Through its 4 O, P shares corners with 4 Li and 4 Zn.", "Another structure of this formula, a measured one (COD 2005099) in space group R3, lies 2 meV per atom below the crystal, which counts as a tie, and has nearly the same volume.", "The relaxed crystal is itself among the listed phases, one from the Materials Project, and the Materials Project or the COD lists a sample in its space group.", "No moments survive from a start with parallel spins.", "The band gap is indirect, from a point near k = (0, 0.19, 0) to Γ. At their nearest, the two edges' k-points lie 0.24 Å⁻¹ apart. The least direct gap lies at Γ. Here k is in the reciprocal axes of the conventional cell."]}, "run_times": {"relaxation_and_ground_state": ["r²SCAN single point (28 atoms, 36 k-points, spin-polarised): 27 s on 4 vCPUs (AMD EPYC).", "r²SCAN single point (28 atoms, 120 k-points): 13 s on 16 vCPUs (AMD EPYC).", "r²SCAN relaxation (28 atoms, 36 k-points, 5 steps): 13 s on 16 vCPUs (AMD EPYC).", "r²SCAN single point with band energies (28 atoms, 36 k-points, bands at 68 k-points): 21 s on 16 vCPUs (AMD EPYC).", "r²SCAN single point with band energies (28 atoms, 36 k-points, bands at 11 k-points): 27 s on 4 vCPUs (AMD EPYC).", "Together these used 16 vCPU-minutes."]}}